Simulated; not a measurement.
{"formula": "RnF4", "space_group": "P2_1/c", "property": "spin–orbit splittings at the band edges", "method": {"name": "r²SCAN with spin–orbit coupling", "program": "dft", "known_error": "In our tests on 11 semiconductors with no atom heavier than tellurium, r²SCAN's split-off energies were typically 5% under the measured ones (in Carrier and Wei, arXiv:cond-mat/0403409), while its gaps are usually too narrow, and its spin splittings have had only one test against measurement (Sakano et al., arXiv:1205.3005)."}, "notes": ["The bands, and so the gap, were made self-consistent with spin–orbit coupling, with no atom moved.", "The crystal has an inversion, which with time reversal keeps every level twofold, so no band's spins are split.", "Coordinates of k are in the reciprocal axes of the conventional cell.", "The remaining notes are on the crystal's structure and ground state.", "Nearly all the compounds of Rn from which the hull is built are copies of like elements' compounds, so a missing competing phase is likelier than usual.", "In a crystal of molecules, the gap in r²SCAN+rVV10 was typically 35 to 45% narrower than by G₀W₀ in our tests."], "values": {"r²SCAN_gap_without_the_coupling_eV": 3.28, "r²SCAN_gap_with_the_coupling_eV": 3.19, "valence_top_at": "near k = (0.11, 0, −0.01)", "conduction_bottom_at": "zone-boundary point k = (0, 0.5, 0.5)", "valence_spin_splitting_meV": 0, "valence_spin_splitting_coefficient_α_eV_Å": 0, "conduction_spin_splitting_meV": 0, "conduction_spin_splitting_coefficient_α_eV_Å": 0}, "structure": {"cell": {"a": 4.699, "b": 5.547, "c": 6.981, "beta": 118.1}, "sites": [["Rn", "2a", 0, 0, 0], ["F", "4e", 0.0404, 0.0148, 0.3039], ["F", "4e", 0.4279, 0.6803, 0.6245]], "relaxed_in": "r²SCAN+rVV10", "starting_structure": "a guess, made by putting other elements into another crystal's structure, with its cell estimated from like compounds, by learned potentials and a fit to DFT's volumes"}, "ground_state": {"method": "r²SCAN+rVV10", "program": "dft", "energy_above_hull_meV_per_atom": 0, "magnetic_order": "none"}, "notes_on_the_results": {"notes": ["Without the coupling, neither edge is a threefold level that lies clear of the other bands, so no split-off energy is given.", "The remaining notes are on the crystal's structure and ground state.", "Spin–orbit coupling, left out unless a result names it, is strong in Rn. In our tests it narrowed the gap of well-separated Rn atoms by 1.0 eV and RnF₂'s by 0.6, and lowered RnF₂'s formation energy by 0.4 eV per Rn atom."]}, "run_times": {"this_property": ["r²SCAN single point, 2 runs (10 atoms): 10 s (60 k-points) and 26 s (240 k-points) on 4 vCPUs (Intel Xeon).", "r²SCAN single point with band energies, 3 runs (10 atoms, 60 k-points): from 14 s (bands at 22 k-points) to 32 s (bands at 107 k-points) on 4 vCPUs (Intel Xeon), summing to 61 s.", "r²SCAN+SOC single point with band energies (10 atoms, 60 k-points, with a search for the band edges over many further k-points): 3.9 min on 16 vCPUs (Intel Xeon).", "Together these used 69 vCPU-minutes."]}}